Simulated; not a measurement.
{"step": "Ru(tmm)(CO)3* → Ru(CH2C(CH)CH2)(CO)3* + H*", "abbreviations": {"tmm": "trimethylenemethane, C4H6"}, "face": "RuAl(110)", "about": "Part of a network of reactions for the thermal atomic layer deposition of RuAl on itself. The slab was cut from the crystal at rev-vdW-DF2's lattice (a = 2.993 Å), and is 6.3 Å thick, with its lowest 50% of atoms held and Al and Ru outermost. In rev-vdW-DF2 its surface energy is 42% above that of the lowest face that was tried, (100), at chemical potentials midway between those of the film's equilibria with its two neighbouring solids. In rev-vdW-DF2's tests of this slab with Cl, CO and an adatom, a finer k-mesh than the energies' moved an energy of adsorption by up to 0.007 eV (0.4%), a wider cell (where the site was the same) by 0.01 eV (0.6%), and more held layers by 0.05 eV (2.7%), where the percentages are of those energies' mean size. The clean slab has no moment in rev-vdW-DF2, but r²SCAN+rVV10 has a magnetic state that is 1 meV an atom lower, which isn't used.", "method": "Plane-wave PAW DFT in our DFT code. rev-vdW-DF2 made the structures and vibrations, from starts that learned potentials proposed, and r²SCAN+rVV10, optB88-vdW and RPBE are single points on those structures. optB88-vdW is close kin to rev-vdW-DF2, so their agreement shows little, and RPBE has no dispersion, so it binds large fragments too weakly. A star marks what is adsorbed. Each fragment is alone in its cell on a clean face, where a film that grows is crowded and rough. Energies are electronic, with no zero-point energy unless they say so. The slab is Al56Ru56, with its lowest 56 atoms held, in a cell of 1.77 nm² by 25 Å, with a dipole correction. Its k-mesh is 2×2 shifted for structures and 3×3 shifted for energies, which are extrapolated from a Gaussian smearing of 0.2 eV. Each energy had a search for lower electronic states. rev-vdW-DF2's also tested for a magnet, and the other methods have spin only where it found one. Wavenumbers are with the slab held still, so by the reduced mass the stretch of a bond to one of its atoms is too low, by up to about half where that atom is much the lighter. Reactants and products are each at their lowest found, and apart, from runs that aren't among those timed here. For a metal complex that any cycle doses, a whole silane, H2, O2, O3 and N2O, that is only among the forms in which it lands from the gas. Free molecules and solids were relaxed in rev-vdW-DF2 too, in cells and meshes of their own, and each method has one cutoff for them and the slab. Atoms count as bonded within 1.22 times the sum of their covalent radii plus 0.1 Å, and hollows of different stacking aren't told apart.", "search": "The learned potential PET-MAD began 18 scans and 40 guesses with the bonds half made, and refined the lowest, which it also tried at 24 other places. Another learned potential climbed from 32 copies of the lowest tops. DFT tried 3 of the lowest paths, and a lower one may exist. Moves between sites and conformers are taken to be faster than the step. One calculator jumped between all these structures, which is the likely cause of any warning on its trajectory's energy.", "known_errors": ["Against 15 barriers of small molecules on Ru, Rh, Ir and NiAl, derived from measurements (three are those of functionals that match molecular beams, one of them RPBE), the mean absolute error was 0.41 eV (46% of the mean size) in rev-vdW-DF2, 0.50 (55%) in r²SCAN+rVV10, 0.35 (39%) in optB88-vdW and 0.16 (18%) in RPBE. On average rev-vdW-DF2 put the 7 from the gas 0.56 eV (77%) too low, the 5 splittings on the surface 0.29 eV (31%) too low and the 3 recombinations 0.28 eV (22%) too high. In rev-vdW-DF2, 29 differences between them of over 0.2 eV (0.87 on average) were 58% off, and 86% had the right sign. So rev-vdW-DF2 missed our pass mark (0.2 eV and 25%, with differences under 50% off and 85% right in sign). RPBE met it. Trends between faces are barely tested. No measured case had a halogen, a precursor or a large ligand, or was on Mo or a silicide.", "In all 26 whole reactions that were checked against tabulated enthalpies (of metal halides, carbonyls and RuO₄), all four methods put the way from the gaseous precursor to the film too far uphill, by a mean 1.6 to 1.9 eV a molecule (47% to 57% of the mean size). Their spread doesn't show this error, and how it's shared among the steps is unknown.", "A random 162 steps were searched again on PET-MAD alone, about three times as hard and from another seed. In rev-vdW-DF2 its top was over 0.1 eV lower (about 14% of a typical barrier) in 24, and that much higher in 11. Only 10 of the lower ones were converged saddles that lead to the products, and those were at most 0.5 eV lower.", "As a test of the program alone, VASP made r²SCAN+rVV10 single points on the same structures for 1099 steps of smaller fragments without spin. Its barriers differed from our DFT code's by a mean 0.004 eV (0.6% of their mean size), and by at most 0.03."], "outcome": "The top is a saddle that was converged on DFT's forces, with a negative curvature along its mode. DFT relaxations from its two sides gave the structures before and after it. Those could stop at 0.05 eV/Å, so either may be a shelf and no true minimum.", "top_above_the_reactants_eV": {"r²SCAN+rVV10": 0.23, "optB88-vdW": 0.4, "RPBE": 0.43}, "top_above_the_free_molecule_eV": {"r²SCAN+rVV10": -3.28, "optB88-vdW": -2.5, "RPBE": -0.49, "signs": "agree"}, "reaction_energy_eV": {"rev-vdW-DF2": -1.48, "r²SCAN+rVV10": -1.9, "optB88-vdW": -1.26, "RPBE": -0.95, "range": "0.95 eV, 68% of their mean size (0.64 eV without RPBE)", "signs": "agree"}, "rates": {"about": "By transition-state theory, at kT/h over the highest in free energy of the top and the two sides, with no tunnelling, diffusion or count of equivalent paths. Where two fragments meet, a constant is per site, and is to be multiplied by both coverages. The adsorbate's atoms vibrate harmonically on a rigid slab, with imaginary modes and those under 50 cm⁻¹ raised to that, which understates the entropy of what is loosely bound.", "°C": [200, 300, 400], "forward": {"rev-vdW-DF2_zero_point_change_to_the_top_eV": -0.15, "rev-vdW-DF2_prefactor_over_the_top_at_300_°C_per_s": "3.2e+12", "log10_rate_constant_per_s": {"rev-vdW-DF2": [10.9, 11.3, 11.5], "r²SCAN+rVV10": [11.6, 11.8, 12.0], "optB88-vdW": [9.8, 10.3, 10.7], "RPBE": [9.4, 10.0, 10.4], "range": [2.2, 1.8, 1.6], "range_without_RPBE": [1.8, 1.5, 1.3]}}, "backward": {"rev-vdW-DF2_zero_point_change_to_the_top_eV": 0.04, "rev-vdW-DF2_prefactor_over_the_top_at_300_°C_per_s": "6.2e+13", "log10_rate_constant_per_s": {"rev-vdW-DF2": [-5.5, -2.1, 0.3], "r²SCAN+rVV10": [-9.2, -5.2, -2.3], "optB88-vdW": [-4.3, -1.1, 1.2], "RPBE": [-1.4, 1.3, 3.2], "range": [7.8, 6.5, 5.5], "range_without_RPBE": [4.9, 4.1, 3.5]}}, "from_the_gas": {"about": "Of an ideal gas that is trapped at every collision, and then either leaves or takes this step, on 15 sites a nm².", "collisions_per_site_and_s_at_10_Pa": [5200.0, 4700.0, 4400.0], "log10_chance_per_collision": {"rev-vdW-DF2": [0.0, 0.0, 0.0], "r²SCAN+rVV10": [0.0, 0.0, 0.0], "optB88-vdW": [0.0, 0.0, 0.0], "RPBE": [-0.3, -1.1, -1.8], "range": [0.3, 1.1, 1.8], "range_without_RPBE": [0.0, 0.0, 0.0]}}}, "in_rev-vdW-DF2": {"apart": {"Ru(tmm)(CO)3*": "Ru to 2 Al and 2 Ru; C to 1 Ru; C to 1 Al and 2 Ru (×2); O to 1 Ru (×2)", "Ru(CH2C(CH)CH2)(CO)3*": "Ru to 2 Al and 2 Ru; C to 1 Ru (×3); C to 1 Al and 1 Ru; C to 1 Al and 2 Ru (×3); O to 1 Ru", "H*": "H to 2 Ru"}, "along_the_path": {"before": {"eV_against_the_top_on_the_structures_mesh": -0.24, "parting_C6–H7_Å": 1.17, "bonded": "Ru to 2 Al and 1 Ru; C to 2 Ru; H to 1 Ru; C to 1 Al and 2 Ru (×2); O to 1 Ru (×2)"}, "top": {"eV_against_the_top_on_the_structures_mesh": 0.0, "parting_C6–H7_Å": 1.58, "bonded": "Ru to 2 Al and 2 Ru; C to 1 Al and 2 Ru (×3); H to 1 Ru; O to 1 Ru (×2)"}, "after": {"eV_against_the_top_on_the_structures_mesh": -0.57, "parting_C6–H7_Å": 3.04, "bonded": "Ru to 2 Al and 2 Ru; C to 1 Al and 2 Ru (×3); H to 2 Ru; O to 1 Ru (×2)"}}, "at_the_top": {"bonds_to_the_slab_Å": {"Ru1–Al(s)": [2.69, 2.72], "Ru1–Ru(s)": [2.77, 3.15], "C6–Ru(s)": [2.16, 2.19], "C6–Al(s)": [2.43], "H7–Ru(s)": [1.66], "C14–Ru(s)": [2.15, 2.21], "C14–Al(s)": [2.18], "O15–Ru(s)": [2.18], "C16–Ru(s)": [2.05, 2.2], "C16–Al(s)": [2.41], "O17–Ru(s)": [2.23]}, "own_bonds_Å": {"Ru1–C2": 2.27, "Ru1–C5": 2.23, "C2–C5": 1.44, "C5–C6": 1.49, "Ru1–C9": 2.28, "C5–C9": 1.41, "Ru1–C12": 1.9, "C12–O13": 1.15, "Ru1–C14": 2.08, "C14–O15": 1.25, "Ru1–C16": 2.08, "C16–O17": 1.24}, "bader_charge_e": -2.02, "bader_charges_e": {"Ru1": 0.34, "C2": -0.14, "C5": -0.06, "C6": -0.39, "C9": -0.12, "C12": 0.99, "O13": -1.1, "C14": 0.12, "O15": -1.04, "C16": 0.34, "O17": -1.07}, "work_function_eV": {"clean": 4.91, "with_it": 4.89}, "d_band_centre_of_the_bonded_atoms_when_clean_eV": -0.83, "largest_move_of_a_slab_atom_Å": 0.23, "wavenumbers_cm-1": "802i 56 76 91 113 128 152 158 172 208 234 281 307 321 327 343 359 367 387 414 425 442 450 454 483 509 541 561 636 750 809 849 898 921 934 950 1005 1218 1278 1330 1402 1434 1453 1465 1834 2004 2808 3032 3041 3119 3128", "structure_Å": "Ru1 0.00 0.00 2.17; C2 1.39 -1.38 3.31; H3 1.35 -1.12 4.37; H4 2.39 -1.53 2.90; C5 0.29 -2.14 2.75; C6 0.50 -3.12 1.66; H7 -0.83 -3.98 1.72; H8 1.12 -3.93 2.11; C9 -0.99 -1.76 3.21; H10 -1.88 -2.20 2.75; H11 -1.12 -1.43 4.24; C12 -0.27 0.88 3.82; O13 -0.42 1.41 4.84; C14 0.65 1.88 1.54; O15 1.02 2.89 2.18; C16 -1.96 0.41 1.58; O17 -3.03 0.30 2.20; Al(s) 1.54 0.61 0.01; Al(s) -1.02 -1.06 -0.08; Ru(s) -1.07 1.62 0.18; Ru(s) 1.40 -1.92 0.10; Al(s) 1.50 -4.50 -0.07; Ru(s) -0.95 -3.63 0.10; Ru(s) 1.38 3.25 0.06; Ru(s) -3.45 -0.13 0.05"}}, "notes": ["Whatever has over nine atoms other than H is in a wider cell than the rest. Each energy is taken against its own cell's clean slab."], "doubts": ["Some of these results are doubtful; see the notes after them."], "notes_on_the_results": {"doubts": ["Ru(tmm)(CO)3* has a pose 0.35 eV lower in rev-vdW-DF2 that counts as broken, though its Ru–C distance is only 2.81 Å, so its energy depends on where a bond is taken to end.", "Ru(CH2C(CH)CH2)(CO)3* has a ligand that touches its Ru only by another atom than the usual C, which is 2.57 Å away."]}, "run_times": ["a search for a fragment's poses with the learned potential PET-MAD (129 atoms): 1,733 s on 16 vCPUs (AMD EPYC).", "a search for a step's saddles with the learned potential PET-MAD (129 atoms): 1,230 s on 16 vCPUs (AMD EPYC).", "rev-vdW-DF2 search for a saddle and its ends in our DFT code, with the learned potential PET-MAD choosing the steps, 2 runs (129 atoms): 1,285 to 1,523 s each on 16 vCPUs (AMD EPYC, Intel Xeon).", "rev-vdW-DF2 relaxation of a slab in our DFT code (112 atoms): 59 s on 16 vCPUs (Intel Xeon).", "rev-vdW-DF2 single point on a slab in our DFT code, with a search for lower electronic states, 3 runs (112 to 129 atoms): 43 to 1,257 s each on 16 vCPUs (AMD EPYC, Intel Xeon).", "r²SCAN+rVV10 single point on a slab in our DFT code, with a search for lower electronic states, 2 runs (112 to 129 atoms): 177 to 384 s each on 16 vCPUs (AMD EPYC, Intel Xeon).", "optB88-vdW single point on a slab in our DFT code, with a search for lower electronic states, 2 runs (112 to 129 atoms): 115 to 302 s each on 16 vCPUs (AMD EPYC, Intel Xeon).", "RPBE single point on a slab in our DFT code, with a search for lower electronic states, 2 runs (112 to 129 atoms): 62 to 69 s each on 16 vCPUs (AMD EPYC).", "searches for saddles and their ends with a learned potential, and not DFT (129 atoms): 38 s on one shared H100.", "rev-vdW-DF2 force constants of an adsorbate by finite differences in our DFT code, 3 runs (129 atoms): 705 to 1,050 s each on 16 vCPUs (AMD EPYC)."]}